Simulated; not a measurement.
{"material": "amorphous SiO₂/largely crystalline HfO₂ with an oxide layer of 50% Nb and 50% Tm", "family": "dipole layers between amorphous silica and largely crystalline hafnia", "design": {"dopant": "Tm", "codopant": "Nb", "share": 50}, "added_cations_1e14_per_cm2": {"Nb": 3.63, "Tm": 3.63}, "method": "Learned potentials made this structure. NEP89 quenched the two films, and PET-MAD relaxed them, and then, with every mass set to 25 u, melted the middle of the stack at 5000 K, held it at 3200 K for 4.5 ps, cooled it to 1400 K in 9 ps and then to 100 K, and relaxed it. r²SCAN in our DFT code at 500 eV (PAW, Γ point, dipole correction) then relaxed it for up to 12 steps, towards 0.12 eV/Å. Atoms tagged 0 stayed where the potentials put them, and those tagged 2 moved as one body. The undoped stacks' and crystalline oxides' values were calculated beforehand in our DFT code, with the same PAW files. A threshold shift is the vacuum step of a blank, which is the same stack with a layer of HfO₂, less this stack's. The learned potential is poor for open 4f shells, so it melted Lu in place of Tm, and only the DFT relaxation tells the two apart. There Tm is trivalent, with its 4f electrons held in the core, so their levels are left out of the gap.", "check_against_measurements": "This method missed its check: for six elements, differences between mean shifts were 0.32 V off, where 0.25 was allowed and predicting no change gives 0.44. That supports a large change's direction, and not its size. The other quantities are unchecked. No measured shift was compared for Nb. No measured shift was compared for Tm.", "limits": "There is no silicon channel, gate metal or fixed charge, and the layer was put at the interface by hand. The potentials have no explicit long-range electrostatics. PET-MAD's energies favour large dipoles more than r²SCAN's do, so it probably exaggerates differences between layers. The slab's free faces can set its gap. The melt's height is fixed by an assumed volume for each oxide, which the added thickness mostly repeats.", "note": "This is one small glass. Its step scatters from glass to glass by 0.6 to 1.2 V, depending on the layer, so only the mean of many is a prediction. A state's shares are as our DFT code divides it among the atoms, and another division would give other shares.", "caution": "Some of these results are doubtful; see the notes after them.", "zero_of_the_shifts": "The blank only adds HfO₂ to HfO₂, which should shift nothing, yet its vacuum step lies 0.26 ± 0.05 V from that of the stack with no layer, for an unknown cause. So the zero of these shifts is unsure by about that much, and those from the blank were mostly more negative than the measured ones. This layer's mean shift is negative from the blank and positive from the stack with no layer, so the calculation doesn't show which way it moves a threshold.", "threshold_shift_of_all_cells_V": {"mean": -0.153, "standard_error": 0.073, "cells": 128, "mean_from_the_stack_with_no_layer": 0.112}, "r2SCAN": {"vacuum_step_hafnia_less_silica_eV": -1.412, "slab_gap_eV": 3.589, "highest_filled_state_shares": {"Si": 0.0, "O": 0.95, "Hf": 0.05, "Tm": 0.0, "Nb": 0.0}, "lowest_empty_state_shares": {"Si": 0.0, "O": 0.32, "Hf": 0.07, "Tm": 0.02, "Nb": 0.59}, "threshold_shift_V": -0.096, "largest_force_left_eV_per_angstrom": 0.113, "dopants": {"Nb": {"effective_coordination_number": 4.47, "oxygen_bond_angstrom": 1.908, "share_of_its_oxygens_on_Si": 0.11, "share_of_its_oxygens_on_Hf": 0.67}, "Tm": {"effective_coordination_number": 5.12, "oxygen_bond_angstrom": 2.201, "share_of_its_oxygens_on_Si": 0.48, "share_of_its_oxygens_on_Hf": 0.48}}, "Si_O_Si_bridges": 42, "oxygens_on_one_Si": 12, "O_O_bonds": 0}, "structure_from_the_learned_potentials": {"cell_angstrom": [10.5, 10.5, 30.0], "elements": "Si O O O O O O Si O Si O O Si O Si Si O O O O O O O Si O Si Si Si O Si O O Si O Si O O O Si Si O O O O O O Si Si O O O O O O Si Si O O O O O Si Si O O O O Si O Si O Si O Hf Hf O Hf Hf Hf O O Hf Hf O O Hf Hf O Hf O O O O O O O Hf O Hf Hf O O O Hf O O O O O O Hf O O Hf O O O Hf O O O Hf O O O Hf O Hf O O O O O O O Hf Hf O Hf Hf O O O O Tm O O O O Tm O O O Tm O O O Tm O O Nb O Nb O O Nb Nb O", "tags": "000101010101000101100110101010011100000101101001111000110010110010111110122221212221221211212122211112212211221111111222222112211121212112212111111111111111111111111111", "positions_angstrom": [[4.192, 7.309, 6.52], [10.113, 2.678, 7.196], [5.676, 0.878, 5.398], [1.676, 5.485, 10.901], [7.445, 2.252, 6.903], [3.546, 7.882, 12.802], [2.158, 2.069, 6.674], [3.692, 8.748, 11.395], [2.629, 6.923, 6.292], [1.994, 4.405, 12.025], [1.363, 6.406, 8.62], [2.564, 8.027, 10.414], [7.486, 5.762, 8.854], [6.693, 7.176, 8.741], [5.198, 10.013, 6.217], [8.222, 0.321, 9.996], [8.448, 8.192, 6.653], [7.415, 5.077, 10.292], [9.163, 8.628, 12.979], [10.499, 6.681, 6.252], [5.989, 3.708, 5.53], [2.777, 3.106, 11.253], [0.954, 9.693, 12.292], [3.377, 1.341, 7.47], [2.898, 4.655, 18.74], [1.363, 6.176, 6.992], [4.849, 1.303, 17.057], [5.959, 2.256, 6.28], [10.086, 1.401, 13.042], [1.162, 3.162, 7.356], [6.44, 9.789, 7.238], [4.484, 1.642, 20.79], [1.419, 6.902, 10.166], [9.349, 0.047, 11.123], [8.837, 1.728, 7.5], [5.156, 6.067, 6.16], [8.263, 9.516, 9.056], [6.666, 4.734, 7.9], [5.213, 7.354, 9.358], [0.092, 8.251, 12.38], [4.788, 8.552, 5.614], [8.48, 3.512, 12.722], [4.94, 5.851, 10.086], [4.737, 2.256, 7.38], [0.777, 0.706, 16.342], [1.644, 3.34, 8.911], [6.424, 5.077, 6.306], [9.892, 3.036, 13.378], [6.944, 0.387, 10.963], [2.777, 5.266, 13.187], [1.016, 7.288, 13.332], [8.926, 6.031, 8.171], [8.643, 1.626, 9.108], [3.774, 10.405, 6.886], [5.862, 4.621, 10.706], [6.911, 3.53, 13.202], [4.245, 7.67, 8.117], [7.83, 5.786, 5.805], [5.083, 8.413, 10.556], [1.404, 4.589, 6.669], [6.286, 9.531, 13.992], [0.233, 0.534, 11.801], [8.938, 6.659, 6.66], [8.978, 0.225, 6.888], [0.651, 3.772, 12.668], [2.813, 1.052, 8.967], [0.092, 7.56, 10.876], [2.132, 2.225, 9.973], [0.966, 1.415, 10.71], [2.574, 6.868, 13.631], [6.002, 4.581, 12.347], [8.029, 9.513, 7.446], [5.91, 9.59, 19.158], [9.592, 1.523, 24.176], [4.345, 9.357, 23.075], [0.846, 7.918, 24.599], [6.094, 1.522, 24.176], [9.638, 3.21, 19.907], [9.592, 6.773, 24.175], [6.021, 4.219, 19.015], [2.594, 8.24, 22.782], [7.842, 9.36, 23.078], [2.594, 6.77, 24.172], [0.316, 1.732, 20.539], [0.84, 5.477, 24.541], [0.844, 4.106, 23.073], [9.684, 6.196, 20.594], [7.838, 5.479, 24.548], [2.011, 2.1, 17.222], [0.018, 2.737, 18.09], [7.845, 2.672, 24.602], [8.476, 10.384, 15.309], [6.094, 2.992, 22.786], [6.378, 2.002, 13.115], [7.845, 7.921, 24.602], [4.343, 7.918, 24.601], [7.842, 4.109, 23.076], [1.048, 6.922, 20.57], [9.68, 7.05, 17.42], [6.263, 0.718, 20.402], [7.83, 9.66, 20.881], [2.594, 2.99, 22.781], [4.342, 2.669, 24.6], [4.366, 3.135, 19.276], [7.839, 0.23, 24.55], [9.582, 0.27, 22.591], [5.522, 1.473, 18.562], [0.276, 8.622, 16.597], [0.846, 2.668, 24.6], [2.589, 0.266, 22.59], [2.653, 0.364, 20.468], [0.931, 9.73, 20.922], [4.173, 9.489, 20.945], [2.85, 5.553, 16.852], [6.038, 0.655, 16.195], [1.845, 3.828, 16.255], [2.93, 9.616, 18.813], [0.844, 9.356, 23.074], [9.592, 8.244, 22.787], [6.089, 0.269, 22.59], [0.84, 0.227, 24.543], [4.344, 4.107, 23.073], [2.59, 5.515, 22.589], [8.099, 1.694, 20.236], [6.798, 4.156, 14.715], [6.094, 6.77, 24.175], [6.088, 5.518, 22.589], [7.52, 8.358, 19.256], [4.315, 4.373, 20.972], [9.277, 10.479, 18.435], [4.344, 0.227, 24.546], [4.869, 5.459, 16.541], [6.095, 8.243, 22.787], [0.638, 4.373, 20.907], [9.581, 5.519, 22.59], [6.162, 5.551, 20.416], [2.452, 5.613, 20.5], [9.593, 2.994, 22.787], [2.594, 1.52, 24.173], [9.691, 0.154, 20.465], [4.343, 5.476, 24.545], [8.376, 5.659, 16.642], [7.716, 6.93, 20.688], [4.132, 6.881, 20.554], [7.992, 10.385, 13.1], [7.977, 8.477, 17.137], [9.62, 5.201, 18.851], [3.757, 10.336, 11.6], [6.608, 7.204, 15.106], [2.689, 8.942, 16.661], [2.819, 7.022, 15.241], [4.134, 2.794, 17.094], [5.422, 3.139, 10.296], [5.181, 1.413, 11.452], [9.532, 7.857, 19.214], [2.573, 1.885, 19.107], [3.14, 7.279, 18.028], [10.2, 4.204, 16.662], [4.87, 8.78, 16.555], [5.966, 7.085, 18.88], [6.581, 5.608, 15.878], [8.063, 4.391, 20.922], [6.457, 9.265, 15.771], [9.787, 3.193, 14.939], [3.415, 0.545, 16.659], [4.326, 8.284, 19.305], [9.746, 10.211, 16.662], [0.794, 6.069, 16.888]]}, "structure_after_r2SCAN": {"cell_angstrom": [10.5, 10.5, 30.0], "elements": "Si O O O O O O Si O Si O O Si O Si Si O O O O O O O Si O Si Si Si O Si O O Si O Si O O O Si Si O O O O O O Si Si O O O O O O Si Si O O O O O Si Si O O O O Si O Si O Si O Hf Hf O Hf Hf Hf O O Hf Hf O O Hf Hf O Hf O O O O O O O Hf O Hf Hf O O O Hf O O O O O O Hf O O Hf O O O Hf O O O Hf O O O Hf O Hf O O O O O O O Hf Hf O Hf Hf O O O O Tm O O O O Tm O O O Tm O O O Tm O O Nb O Nb O O Nb Nb O", "tags": "000101010101000101100110101010011100000101101001111000110010110010111110122221212221221211212122211112212211221111111222222112211121212112212111111111111111111111111111", "positions_angstrom": [[4.192, 7.309, 6.52], [10.113, 2.678, 7.196], [5.676, 0.878, 5.398], [1.766, 5.477, 10.877], [7.445, 2.252, 6.903], [3.608, 7.84, 12.753], [2.158, 2.069, 6.674], [3.705, 8.742, 11.373], [2.629, 6.923, 6.292], [2.046, 4.381, 11.994], [1.363, 6.406, 8.62], [2.572, 8.034, 10.396], [7.486, 5.762, 8.854], [6.693, 7.176, 8.741], [5.198, 10.013, 6.217], [8.231, 0.32, 9.987], [8.448, 8.192, 6.653], [7.425, 5.078, 10.29], [9.212, 8.581, 12.975], [10.499, 6.681, 6.252], [5.989, 3.708, 5.53], [2.812, 3.064, 11.237], [0.985, 9.648, 12.258], [3.377, 1.341, 7.47], [3.048, 4.55, 18.632], [1.363, 6.176, 6.992], [4.981, 1.211, 16.947], [5.959, 2.256, 6.28], [10.158, 1.368, 13.009], [1.162, 3.162, 7.356], [6.44, 9.789, 7.238], [4.655, 1.553, 20.685], [1.446, 6.888, 10.158], [9.368, 0.019, 11.102], [8.837, 1.728, 7.5], [5.156, 6.067, 6.16], [8.263, 9.516, 9.056], [6.666, 4.734, 7.9], [5.213, 7.354, 9.358], [0.13, 8.204, 12.368], [4.788, 8.552, 5.614], [8.536, 3.45, 12.617], [4.949, 5.862, 10.108], [4.737, 2.256, 7.38], [0.909, 0.655, 16.208], [1.644, 3.34, 8.911], [6.424, 5.077, 6.306], [9.942, 3.0, 13.304], [6.952, 0.396, 10.945], [2.84, 5.218, 13.161], [1.086, 7.245, 13.298], [8.926, 6.031, 8.171], [8.643, 1.626, 9.108], [3.774, 10.405, 6.886], [5.879, 4.622, 10.7], [6.988, 3.489, 13.156], [4.245, 7.67, 8.117], [7.83, 5.786, 5.805], [5.092, 8.435, 10.534], [1.404, 4.589, 6.669], [6.354, 9.441, 13.921], [0.265, 0.489, 11.767], [8.938, 6.659, 6.66], [8.978, 0.225, 6.888], [0.686, 3.761, 12.603], [2.813, 1.052, 8.967], [0.11, 7.51, 10.871], [2.134, 2.215, 9.959], [0.972, 1.386, 10.676], [2.646, 6.824, 13.58], [6.038, 4.533, 12.338], [8.029, 9.513, 7.446], [6.088, 9.483, 19.051], [9.769, 1.432, 24.061], [4.522, 9.266, 22.96], [1.023, 7.826, 24.484], [6.27, 1.43, 24.061], [9.809, 3.097, 19.812], [9.769, 6.682, 24.06], [6.191, 4.113, 18.89], [2.771, 8.149, 22.667], [8.019, 9.268, 22.963], [2.771, 6.678, 24.057], [0.482, 1.624, 20.44], [1.017, 5.386, 24.426], [1.02, 4.015, 22.958], [9.856, 6.092, 20.478], [8.015, 5.388, 24.433], [2.149, 2.02, 17.118], [0.175, 2.624, 17.997], [8.021, 2.58, 24.487], [8.568, 10.317, 15.225], [6.271, 2.901, 22.671], [6.442, 1.965, 13.102], [8.022, 7.83, 24.487], [4.52, 7.827, 24.486], [8.019, 4.018, 22.961], [1.219, 6.826, 20.46], [9.842, 7.005, 17.303], [6.424, 0.616, 20.287], [8.0, 9.562, 20.774], [2.77, 2.898, 22.666], [4.518, 2.577, 24.485], [4.525, 3.042, 19.164], [8.015, 0.139, 24.435], [9.758, 0.179, 22.476], [5.665, 1.366, 18.446], [0.409, 8.58, 16.476], [1.023, 2.577, 24.485], [2.766, 0.174, 22.475], [2.822, 0.268, 20.349], [1.106, 9.631, 20.811], [4.36, 9.4, 20.829], [2.981, 5.46, 16.752], [6.162, 0.575, 16.073], [1.965, 3.746, 16.157], [3.098, 9.523, 18.715], [1.021, 9.265, 22.959], [9.769, 8.153, 22.672], [6.266, 0.178, 22.475], [1.017, 0.136, 24.428], [4.52, 4.016, 22.958], [2.767, 5.424, 22.474], [8.263, 1.59, 20.126], [6.944, 4.104, 14.668], [6.271, 6.679, 24.06], [6.264, 5.427, 22.474], [7.69, 8.255, 19.161], [4.491, 4.283, 20.851], [9.455, 10.384, 18.329], [4.521, 0.136, 24.431], [4.997, 5.376, 16.454], [6.271, 8.152, 22.672], [0.82, 4.278, 20.795], [9.758, 5.428, 22.474], [6.352, 5.441, 20.294], [2.62, 5.527, 20.388], [9.77, 2.903, 22.672], [2.77, 1.429, 24.058], [9.865, 0.04, 20.357], [4.52, 5.385, 24.43], [8.533, 5.616, 16.553], [7.893, 6.831, 20.592], [4.303, 6.797, 20.441], [8.03, 10.36, 13.052], [8.133, 8.423, 17.039], [9.775, 5.084, 18.748], [3.741, 10.325, 11.601], [6.73, 7.132, 15.04], [2.831, 8.861, 16.573], [2.932, 6.973, 15.177], [4.272, 2.706, 16.982], [5.432, 3.149, 10.271], [5.177, 1.425, 11.452], [9.706, 7.76, 19.119], [2.73, 1.785, 18.998], [3.29, 7.18, 17.939], [10.315, 4.13, 16.596], [5.021, 8.696, 16.535], [6.154, 6.971, 18.772], [6.718, 5.549, 15.83], [8.231, 4.296, 20.811], [6.586, 9.176, 15.696], [9.831, 3.153, 14.862], [3.547, 0.457, 16.556], [4.497, 8.182, 19.187], [9.881, 10.166, 16.541], [0.944, 6.003, 16.802]]}, "notes_on_the_results": {"known_limit": "Where our DFT code holds a lanthanide's 4f shell in the core, it uses pslibrary's PAW files with an added f projector. That projector was set by agreement with VASP, so a repeat in VASP isn't wholly independent. "}, "run_times": ["melt and quench of 2 cells with the learned potential PET-MAD, 64 runs (168 atoms): 2,195 to 6,364 s each on 4 vCPUs (AMD EPYC, Intel Xeon).", "r²SCAN relaxation in our DFT code, 128 runs (168 atoms): 156 to 834 s each on 16 vCPUs (AMD EPYC, Intel Xeon).", "HSE06 single point in our DFT code, 4 runs (168 atoms): 662 to 961 s each on 16 vCPUs (AMD EPYC)."]}